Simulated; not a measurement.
{"formula": "Ag2PtBr4", "space_group": "Cmce", "property": "relaxed structure and formation energy", "method": {"name": "r²SCAN+rVV10", "program": "our DFT code"}, "notes": ["A learned potential took the relaxation's first steps, and DFT finished it. No distortion of lower symmetry was looked for, except any that an order of spins or orbitals brings, so the crystal may be unstable against one.", "The values with spin–orbit coupling rest on a further run, with no atom moved. All the others leave it out. In our tests on six compounds, our DFT code and VASP differed by 0.01 eV per atom on average in the coupling's effect on the formation energy.", "The hull is built from a list of measured and predicted phases of these elements, in the same method. Most of those were relaxed by a learned potential and then loosely by DFT, which in a few left the potential's cell as it was.", "In our tests the cohesive energies of 22 transition metals missed by 0.4 eV per atom on average, and a compound carries its elements' errors in proportion.", "A label such as Br1 counts that element's sites, in the structure's order.", "The formation energy is relative to fcc Ag, fcc Pt and solid Br₂.", "Our list of phases has no other structure of this formula, so none was compared.", "r²SCAN+rVV10 puts Cu's and Ag's filled d levels too high, so such a compound's gap is typically 1 to 2 eV too narrow, and can close."], "structure": {"cell": {"a": 10.503, "b": 8.354, "c": 8.345}, "sites": [["Ag", "8e", 0.25, 0.2253, 0.25], ["Pt", "4a", 0, 0, 0], ["Br", "8d", 0.2328, 0, 0], ["Br", "8f", 0, 0.1934, 0.7802]], "relaxed_in": "r²SCAN+rVV10", "before_relaxation": {"source": "a calculated one, made by putting other elements into a structure from the Materials Project or the Crystallography Open Database and relaxing it with the learned potential PET-OMat", "space_group": "Cmce", "cell": {"a": 10.592, "b": 8.675, "c": 8.618}, "sites": [["Ag", "8e", 0.25, 0.2205, 0.25], ["Pt", "4a", 0, 0, 0], ["Br", "8d", 0.2313, 0, 0], ["Br", "8f", 0, 0.2021, 0.7988]]}}, "values": {"formation_energy_eV_per_atom": -0.348, "energy_above_hull_meV_per_atom": 41, "cohesive_energy_eV_per_atom": 2.97, "band_gap_eV": 1.52, "gap_is_direct": false, "least_direct_gap_eV": 1.71, "density_g_per_cm3": 6.63, "volume_Å3_per_atom": 26.15, "magnetic_order": "none", "formation_energy_with_spin_orbit_eV_per_atom": -0.332, "band_gap_with_spin_orbit_eV": 1.5, "least_direct_gap_with_spin_orbit_eV": 1.67, "dimensions_of_bonding": 3, "is_polar": false, "nearest_neighbours_Å": {"Pt–Br": 2.44, "Ag–Br": 2.72}, "neighbours": {"Ag": "6 Br (2 at 2.72, 2 at 2.82 and 2 at 3.11 Å) [AgBr₆ octahedron, uneven bonds, angles 72 to 100°]", "Pt": "4 Br (2 at 2.44 and 2 at 2.45 Å) [PtBr₄ square]", "Br1": "1 Pt at 2.45 Å and 4 Ag (2 at 2.82 and 2 at 3.11 Å)", "Br2": "1 Pt at 2.44 Å and 2 Ag at 2.72 Å"}, "shortest_distances_of_other_pairs_Å": {"Ag–Pt": 3.85}, "lowest_mixture_of_other_formulas": [{"formula": "Ag2PtBr6", "space_group": "R-3", "share_of_atoms": 0.643, "formation_energy_eV_per_atom": -0.411, "structure_is_from": "our own calculations"}, {"formula": "AgBr", "space_group": "Fm-3m", "share_of_atoms": 0.286, "formation_energy_eV_per_atom": -0.436, "structure_is_from": "the Materials Project"}, {"formula": "Pt", "share_of_atoms": 0.071}], "energy_above_that_mixture_meV_per_atom": 41}, "notes_on_the_results": {"notes": ["Through its 6 Br, Ag shares edges with 4 Ag and 2 Pt, and corners with 6 Ag (Ag–Br–Ag 149 to 173°) and 2 Pt. Through its 4 Br, Pt shares edges with 4 Ag, and corners with 4 Ag.", "No moments survive from a start with parallel spins.", "The band gap is indirect, from Γ to a point near k = (0, 0.58, 0). The least direct gap lies at a point near k = (0, 0.79, 0.23). Here k is in the reciprocal axes of the conventional cell."], "on_the_method": {"known_error": "On compounds with a large volume per atom in our tests, it missed measured formation enthalpies by 0.06 eV per atom and volumes by 1.7% on average. Its competing phases and elements may have used any of our builds. Put on one zero, their energies agreed within 0.13 meV per atom in nine of ten, but about one magnetic run in fifty ended in another state."}}, "run_times": {"relaxation_and_ground_state": ["Our DFT code, r²SCAN+rVV10 single point, 2 runs (14 atoms): 12 s (16 k-points) and 27 s (32 k-points, spin-polarised) on 4 vCPUs (Intel Xeon).", "Our DFT code, r²SCAN+rVV10 single point (14 atoms, 128 k-points): 9 s on 16 vCPUs (Intel Xeon).", "Our DFT code, r²SCAN+rVV10 relaxation (14 atoms, 32 k-points, 6 steps): 18 s on 16 vCPUs (Intel Xeon).", "Our DFT code, r²SCAN+rVV10 single point with band energies, 2 runs (14 atoms, 32 k-points): 6 s (bands at 54 k-points) and 17 s (bands at 36 k-points) on 16 vCPUs.", "Our DFT code, r²SCAN+rVV10 single point with band energies (14 atoms, 32 k-points, bands at 20 k-points): 19 s on 4 vCPUs (Intel Xeon).", "Our DFT code, r²SCAN+rVV10+SOC single point with band energies (14 atoms, 16 k-points, bands at 12 k-points): 6 s on 16 vCPUs (AMD EPYC).", "Together these used 19 vCPU-minutes."]}}